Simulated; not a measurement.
{"formula": "Y3IrO", "space_group": "Cmcm", "property": "Mössbauer parameters", "of": {"nucleus": "193Ir"}, "method": {"name": "r²SCAN", "program": "dft", "known_error": "These runs use's own PAW data, which differ from the ground state's."}, "notes": ["Spin–orbit coupling is left out, which can move the gradients at and beside Ir. In our tests it moved some heavy elements' by next to nothing, and Bi's in Bi₂Se₃ by over half."], "values": {"sites": {"Ir": {"isomer_shift_mm_per_s": 2.41, "quadrupole_splitting_mm_per_s": 2.9, "Vzz_1e21_V_per_m2": 18.6, "asymmetry": 0.24, "Vzz_axis": "along a"}}}, "structure": {"cell": {"a": 3.721, "b": 12.141, "c": 8.998}, "sites": [["Y", "4c", 0, 0.0631, 0.25], ["Y", "8f", 0, 0.3634, 0.0646], ["Ir", "4c", 0, 0.7417, 0.25], ["O", "4a", 0, 0, 0]], "relaxed_in": "r²SCAN", "starting_structure": "a calculated one from the Alexandria database"}, "ground_state": {"method": "r²SCAN", "program": "dft", "energy_above_hull_meV_per_atom": 82, "magnetic_order": "none"}, "notes_on_the_results": {"notes": ["The parameters are for atoms at rest. Velocities are for the γ ray of 73 keV. The splitting has the sign of eQVzz, for the ground level's tabulated quadrupole moment Q of +751 mb (Stone, IAEA, INDC(NDS)-0833, 2021).", "By Löwdin's projections in the DFT code, Ir's d orbitals hold 8.11 electrons, and dxy + dx²−y² − (dxz + dyz)/2 − dz² is −0.06, with z along the axis of Vzz. These counts move charge from anions to cations, so they compare only between sites with like neighbours, and to about 0.03 electron. A positive imbalance makes Vzz more positive, but uneven p orbitals, which aren't counted, often outweigh it.", "The isomer shift is against Ir metal, from the density at the nucleus by a straight line that is fitted to the measured shifts of 7 sites. So few sites make the known error itself unsure, and five of them are complex ions, which we calculated in salts of our own choice."]}, "run_times": {"this_property": ["r²SCAN single point with electric field gradients (10 atoms, 2,100 k-points): 3.2 min on 4 vCPUs (Intel Xeon).", "r²SCAN single point with electric field gradients on a coarser k-mesh as a check (10 atoms, 960 k-points): 44 s on 4 vCPUs (Intel Xeon).", "r²SCAN single point (10 atoms, 432 k-points): 30 s on 4 vCPUs (AMD EPYC).", "Together these used 18 vCPU-minutes."]}}